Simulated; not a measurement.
{"formula": "SrCa2N2", "space_group": "P-3m1", "property": "band gap under pressure", "method": {"name": "r²SCAN, from cells of slightly less and more volume with the shape and atoms relaxed, at 0 K", "program": "dft", "known_error": "In our tests of r²SCAN on nine mostly stiff crystals without moments, the gap's dE/d ln V was on average 1.0 eV from the measured one and its dE/dP 7 meV per GPa, though a soft crystal's error per GPa can be many times that."}, "notes": ["The remaining notes are on the crystal's structure and ground state.", "The gap in r²SCAN is typically 20 to 30% too narrow, by our tests."], "caution": "Some of these results are doubtful; see the notes after them.", "structure": {"cell": {"a": 3.973, "c": 6.75}, "sites": [["Sr", "1a", 0, 0, 0], ["Ca", "2d", "1/3", "2/3", 0.3515], ["N", "2d", "1/3", "2/3", 0.7442]], "relaxed_in": "r²SCAN", "starting_structure": "a calculated one from the Alexandria database"}, "values": {"gap_slope_with_pressure_meV_per_GPa": 80.4, "gap_slope_with_log_volume_eV": -5.46, "least_direct_gap_slope_with_log_volume_eV": -0.22, "hydrostatic_bulk_modulus_GPa": 68.0}, "ground_state": {"method": "r²SCAN", "program": "dft", "energy_above_hull_meV_per_atom": 37, "band_gap_eV": 2.12, "magnetic_order": "none"}, "notes_on_the_results": {"notes": ["With 2% less and more volume (steps of 0.02 in ln V), and the shape and atoms relaxed, the pressure changes by +1.42 and −1.30 GPa, which is a bulk modulus of 68.0 GPa. Each 1% of volume changes a by 0.20% and c by 0.60%.", "The r²SCAN gap changes by +108 meV when squeezed and by −111 meV when stretched, so dE/d ln V is −5.46 eV and dE/dP is 80.4 meV per GPa.", "The least direct gap changes by +5 meV when squeezed and by −4 meV when stretched, so its dE/d ln V is −0.22 eV and its dE/dP is 3.2 meV per GPa.", "A slope of under 1 eV in the volume is within the method's error, so even its sign is unsure."]}, "run_times": {"this_property": ["r²SCAN relaxation in a fixed cell, 5 runs (5 atoms, 450 k-points): from 8 s (1 step) to 12 s (4 steps) on 4 vCPUs (AMD EPYC), summing to 53 s.", "r²SCAN single point with band energies, 3 runs (5 atoms, 144 k-points, bands at 52 k-points): 5 s each on 4 vCPUs (AMD EPYC), summing to 15 s.", "Together these used 4.5 vCPU-minutes."]}}